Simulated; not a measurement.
{"formula": "CaLaPt10Sb2", "space_group": "R-3", "property": "relaxed structure and formation energy", "method": {"name": "r²SCAN", "program": "our DFT code", "known_error": "On alloys and other crystals with few anions or none in our tests, it missed measured formation enthalpies by 0.05 eV per atom and volumes by 1.5% on average. Its competing phases and elements may have used any of our builds. Put on one zero, their energies agreed within 0.13 meV per atom in nine of ten, but about one magnetic run in fifty ended in another state."}, "notes": ["A learned potential took the relaxation's first steps, and DFT finished it. No distortion of lower symmetry was looked for, except any that an order of spins or orbitals brings, so the crystal may be unstable against one.", "The values with spin–orbit coupling rest on a further run, with no atom moved. All the others leave it out. In our tests on six compounds, our DFT code and VASP differed by 0.01 eV per atom on average in the coupling's effect on the formation energy.", "The hull is built from a list of measured and predicted phases of these elements, in the same method. Most of those were relaxed by a learned potential and then loosely by DFT, which in a few left the potential's cell as it was.", "In our tests the cohesive energies of 22 transition metals missed by 0.4 eV per atom on average, and a compound carries its elements' errors in proportion.", "The states at the Fermi level are averaged over about 0.1 eV.", "A label such as Pt1 counts that element's sites, in the structure's order.", "Our list of phases has no other structure of this formula, so none was compared."], "values": {"formation_energy_eV_per_atom": -0.692, "energy_above_hull_meV_per_atom": 25, "cohesive_energy_eV_per_atom": 5.54, "band_gap_eV": 0.0, "states_at_fermi_level_per_eV_per_atom": 0.67, "unenhanced_sommerfeld_coefficient_mJ_per_K2_per_mol_of_atoms": 1.58, "density_g_per_cm3": 15.15, "volume_Å3_per_atom": 18.58, "magnetic_order": "none", "formation_energy_with_spin_orbit_eV_per_atom": -0.654, "band_gap_with_spin_orbit_eV": 0.0, "states_at_fermi_level_with_spin_orbit_per_eV_per_atom": 0.65, "dimensions_of_bonding": 3, "is_polar": false, "nearest_neighbours_Å": {"Pt–Sb": 2.52, "Pt–Pt": 2.72, "La–Pt": 3.1, "Ca–Pt": 3.17}, "neighbours": {"Ca": "12 Pt (6 at 3.17 and 6 at 3.31 Å) and 6 Sb at 3.62 Å", "La": "12 Pt (6 at 3.10 and 6 at 3.32 Å) and 2 Sb at 3.33 Å", "Pt1": "9 Pt (3 at 2.75, 3 at 2.80 and 3 at 3.10 Å) and 3 La at 3.10 Å", "Pt2": "1 Sb at 2.52 Å, 3 Pt at 2.76 Å and 3 Ca at 3.17 Å", "Pt3": "2 Sb at 2.62 and 3.15 Å, 7 Pt at 2.72 to 2.80 Å, 1 Ca at 3.31 Å and 1 La at 3.32 Å", "Sb": "10 Pt (4 at 2.52 to 2.62 and 6 at 3.15 to 3.33 Å), 1 La at 3.33 Å and 3 Ca at 3.62 Å"}, "lowest_mixture_of_other_formulas": [{"formula": "LaPt5", "space_group": "P6/mmm", "share_of_atoms": 0.429, "formation_energy_eV_per_atom": -0.83, "structure_is_from": "the Materials Project"}, {"formula": "CaPt3", "space_group": "R-3m", "share_of_atoms": 0.286, "formation_energy_eV_per_atom": -0.824, "structure_is_by_analogy": true}, {"formula": "Pt3Sb2", "space_group": "R32", "share_of_atoms": 0.179, "formation_energy_eV_per_atom": -0.387, "structure_is_from": "our own calculations"}, {"formula": "PtSb2", "space_group": "Pa-3", "share_of_atoms": 0.107, "formation_energy_eV_per_atom": -0.53, "structure_is_from": "the Materials Project"}], "energy_above_that_mixture_meV_per_atom": 25}, "structure": {"cell": {"a": 5.377, "c": 31.173}, "sites": [["Ca", "3a", 0, 0, 0], ["La", "3b", 0, 0, 0.5], ["Pt", "6c", 0, 0, 0.1659], ["Pt", "6c", 0, 0, 0.3123], ["Pt", "18f", 0.0019, 0.4478, 0.5733], ["Sb", "6c", 0, 0, 0.3932]], "relaxed_in": "r²SCAN", "before_relaxation": {"source": "a calculated one, made by putting other elements into a structure from the Materials Project or the Crystallography Open Database and relaxing it with the learned potential PET-OMat", "space_group": "R-3", "cell": {"a": 5.404, "c": 31.529}, "sites": [["Ca", "3a", 0, 0, 0], ["La", "3b", 0, 0, 0.5], ["Pt", "6c", 0, 0, 0.1661], ["Pt", "6c", 0, 0, 0.3114], ["Pt", "18f", 0.0022, 0.445, 0.5726], ["Sb", "6c", 0, 0, 0.3919]]}}, "notes_on_the_results": {"notes": ["The formation energy is relative to fcc Ca, double hcp La, fcc Pt and rhombohedral Sb.", "No lower state came from starting with parallel spins."]}, "run_times": {"relaxation_and_ground_state": ["The learned potential PET-MAD, first guess at the structure, which DFT may not use (14 atoms): 12 s on 4 vCPUs (Intel Xeon).", "Our DFT code, r²SCAN single point, 2 runs (14 atoms): 20 s (49 k-points, spin-polarised) and 20 s (196 k-points, light settings) on 4 vCPUs (Intel Xeon).", "Our DFT code, r²SCAN single point, 3 runs (14 atoms): from 10 s (196 k-points, spin-polarised, light settings) to 22 s (392 k-points) on 16 vCPUs, summing to 43 s.", "Our DFT code, r²SCAN relaxation (14 atoms, 196 k-points, 5 steps): 12 s on 16 vCPUs (Intel Xeon).", "Our DFT code, r²SCAN single point with band energies (14 atoms, 242 k-points, bands at 148 k-points): 22 s on 16 vCPUs (Intel Xeon).", "Our DFT code, r²SCAN single point with density of states (14 atoms, 98 k-points, 784-point k-mesh for the density of states): 11 s on 16 vCPUs (AMD EPYC).", "Our DFT code, r²SCAN+SOC single point with density of states (14 atoms, 98 k-points, 784-point k-mesh for the density of states): 35 s on 16 vCPUs (AMD EPYC).", "Together these used 36 vCPU-minutes."]}}